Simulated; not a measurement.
{"material": "PbI₂ on MoSe₂", "family": "stacked monolayers of unlike semiconductors", "design": {"first": "MoSe2", "second": "PbI2"}, "what": "The band offsets of one monolayer on another. The barrier for an electron is the second sheet's conduction edge less the first's, and for a hole the first's valence edge less the second's. Where a sheet's two faces are of different elements, the one named last faces the other sheet. A polar sheet's free structure may be given either way up. No sheet's stability was tested. Structures are Cartesian, in Å.", "method": "The programs are VASP 6.6.1 (our patched build r9) and our DFT code, both without spin polarisation. Each free sheet is relaxed in r²SCAN+rVV10 in VASP, within its structure type, after a rough relaxation in PBEsol. Its band edges against the vacuum are from HSE06 in VASP, plus a shift by spin–orbit coupling. Its r²SCAN edges, which are given for comparison, are also VASP's, without the coupling. For MoSe₂, the spin–orbit shift is from r²SCAN in VASP. For PbI₂, the spin–orbit shift is the difference between HSE06's bands with and without the coupling, in our DFT code. That sheet's bands are then interpolated onto a finer k-mesh, with the help of r²SCAN's bands with the coupling, also from our DFT code. A slightly strained common cell gives the spacing, the binding and the dipole that joining makes, which is added to the offsets. The stack is relaxed in r²SCAN+rVV10 in VASP, with no dipole correction, and then in our DFT code, with a dipole correction, to forces of 0.03 eV/Å. Its binding and dipole are from single points in r²SCAN+rVV10 in our DFT code, with a dipole correction and without spin–orbit coupling. The common cell stands for a twisted or incommensurate stack, on which the spacing and binding depend. The sheets' mixing of states and screening of each other are left out, as are excitons, and an alloy is one ordered cell. The check against measurements used only VASP, with spin–orbit shifts from r²SCAN, so the steps in our DFT code are untested against measurement.", "check_against_measurements": {"summary": "No barrier for electrons was scored against a measurement in this family. Five between dichalcogenides of Mo, W or Pt were missed by 0.07 eV on average (Baranowski 2017, Li 2021, Catanzaro 2023, Zhao 2024, Zhang 2025). The one that was found for another sheet, from MoS₂ into BN, is converted from two measurements for holes that disagree (Xing 2020, Huberich 2026), and the calculation is 1.3 eV under their mean. The barrier for holes failed its check, mostly through doubtful measurements that it missed by up to 2.8 eV, as from WSe₂ into SnS₂ (Zribi 2019). It was 0.4 to 0.5 eV too small into BN from three dichalcogenides (Ulstrup 2019, Sushko 2020, Magorrian 2022), and 0.4 too large from MoSe₂ into PbI₂ (Xiao 2020). From WS₂ into GaS it is 0.97 eV, against 0.58 for stoichiometric GaS and 0.92 for a sulphur-poor film (Lu 2021). The least change below is a guess from those misses. No binding energy was checked.", "properties": {"barrier for electrons": {"bar": "unchecked", "least_change_taken_as_resolved": "0.6 eV"}}, "failed": {"barrier for holes": "an error in a change of 1.12 eV, against a bar of 0.35 and 1.07 for predicting no change, mostly through three doubtful measurements among nine"}}, "caution": "Some of these results are doubtful; see the notes after them.", "first": {"name": "MoSe2", "formula": "MoSe2", "structure_type": "trigonal prisms, like MoS₂", "edges_against_the_facing_vacuum_eV": {"r2SCAN": {"valence": -5.551, "conduction": -3.987}, "HSE06": {"valence": -5.744, "conduction": -3.84}, "HSE06_with_spin_orbit_shift": {"valence": -5.643, "conduction": -3.849}}, "edges_in_this_cell's_zone": ["K", "K"], "gap_eV": 1.795, "least_direct_gap_eV": 1.795, "vacuum_rise_from_far_to_facing_side_eV": 0.0, "before_relaxing": {"symbols": ["Se", "Mo", "Se"], "cell": [[3.3536, 0.0, 0.0], [-1.6768, 2.904303, 0.0], [0.0, 0.0, 17.349461]], "positions": [[-0.0, 1.936202, 7.0], [0.0, 0.0, 8.674731], [-0.0, 1.936202, 10.349461]]}, "relaxed": {"symbols": ["Se", "Mo", "Se"], "cell": [[3.307754, 0.0, 0.0], [-1.653877, 2.864599, 0.0], [0.0, 0.0, 17.318361]], "positions": [[-0.0, 1.909733, 7.0], [-0.0, 0.0, 8.65918], [-0.0, 1.909733, 10.318361]]}}, "second": {"name": "PbI2", "formula": "PbI2", "structure_type": "octahedra, like CdI₂", "edges_against_the_facing_vacuum_eV": {"r2SCAN": {"valence": -6.648, "conduction": -3.652}, "HSE06": {"valence": -6.923, "conduction": -3.611}, "HSE06_with_spin_orbit_shift": {"valence": -6.747, "conduction": -4.297}}, "edges_in_this_cell's_zone": ["0.29 Å⁻¹ from Γ", "Γ"], "gap_eV": 2.45, "least_direct_gap_eV": 2.702, "vacuum_rise_from_far_to_facing_side_eV": 0.0, "before_relaxing": {"symbols": ["I", "Pb", "I"], "cell": [[4.4902, 0.0, 0.0], [-2.2451, 3.888627, 0.0], [0.0, 0.0, 17.543427]], "positions": [[0.0, 2.592418, 7.0], [0.0, 0.0, 8.771713], [2.2451, 1.296209, 10.543427]]}, "relaxed": {"symbols": ["I", "Pb", "I"], "cell": [[4.564774, 0.0, 0.0], [-2.282387, 3.95321, 0.0], [0.0, 0.0, 17.767776]], "positions": [[-0.0, 2.635473, 7.0], [-0.0, 0.0, 8.883888], [2.282387, 1.317737, 10.767776]]}}, "alignment": "type II, with electrons in PbI₂ and holes in MoSe₂, 1.28 eV apart", "barriers_from_first_into_second_eV": {"electron": -0.514, "hole": 1.169}, "stack": {"principal_strains": [[0.0063, 0.0063], [-0.0062, -0.0062]], "spacing_A": 3.617, "rigid_binding_meV_per_A2": 12.03, "rise_of_second_sheet_by_the_dipole_eV": -0.066, "before_relaxing": {"symbols": ["Se", "Mo", "Se", "Se", "Mo", "Se", "Se", "Mo", "Se", "Se", "Mo", "Se", "Se", "Mo", "Se", "Se", "Mo", "Se", "Se", "Mo", "Se", "Se", "Mo", "Se", "Se", "Mo", "Se", "Se", "Mo", "Se", "Se", "Mo", "Se", "Se", "Mo", "Se", "Se", "Mo", "Se", "I", "Pb", "I", "I", "Pb", "I", "I", "Pb", "I", "I", "Pb", "I", "I", "Pb", "I", "I", "Pb", "I", "I", "Pb", "I"], "cell": [[12.002004, 0.0, 0.0], [6.001002, 10.39404, 0.0], [0.0, 0.0, 24.560137]], "positions": [[10.617157, 8.261929, 7.0], [9.23231, 9.594499, 8.65918], [10.617157, 8.261929, 10.318361], [13.848466, 7.462388, 7.0], [12.463619, 8.794957, 8.65918], [13.848466, 7.462388, 10.318361], [5.077771, 6.662846, 7.0], [15.694928, 7.995416, 8.65918], [5.077771, 6.662846, 10.318361], [8.30908, 5.863305, 7.0], [6.924233, 7.195874, 8.65918], [8.30908, 5.863305, 10.318361], [11.540388, 5.063763, 7.0], [10.155542, 6.396333, 8.65918], [11.540388, 5.063763, 10.318361], [2.769693, 4.264221, 7.0], [13.38685, 5.596791, 8.65918], [2.769693, 4.264221, 10.318361], [6.001002, 3.46468, 7.0], [4.616155, 4.797249, 8.65918], [6.001002, 3.46468, 10.318361], [9.232311, 2.665138, 7.0], [7.847464, 3.997708, 8.65918], [9.232311, 2.665138, 10.318361], [12.46362, 1.865597, 7.0], [11.078773, 3.198166, 8.65918], [12.46362, 1.865597, 10.318361], [3.692924, 1.066055, 7.0], [2.308078, 2.398625, 8.65918], [3.692924, 1.066055, 10.318361], [6.924233, 0.266514, 7.0], [5.539386, 1.599083, 8.65918], [6.924233, 0.266514, 10.318361], [16.156544, 9.861013, 7.0], [8.770695, 0.799542, 8.65918], [16.156544, 9.861013, 10.318361], [7.385849, 9.061471, 7.0], [0.0, 0.0, 8.65918], [7.385849, 9.061471, 10.318361], [12.312004, 7.09936, 17.560137], [14.883862, 7.594315, 15.676249], [13.169289, 9.574132, 13.792361], [8.88286, 4.129635, 17.560137], [11.454718, 4.624589, 15.676249], [9.740145, 6.604406, 13.792361], [5.453716, 1.159909, 17.560137], [8.025574, 1.654863, 15.676249], [6.311002, 3.63468, 13.792361], [8.025574, 8.584223, 17.560137], [10.597432, 9.079178, 15.676249], [2.881858, 0.664954, 13.792361], [4.59643, 5.614497, 17.560137], [7.168288, 6.109452, 15.676249], [5.453715, 8.089269, 13.792361], [13.16929, 2.644772, 17.560137], [3.739144, 3.139726, 15.676249], [14.026575, 5.119543, 13.792361], [15.741148, 10.069086, 17.560137], [0.31, 0.17, 15.676249], [10.597431, 2.149817, 13.792361]]}, "relaxed": {"symbols": ["Se", "Mo", "Se", "Se", "Mo", "Se", "Se", "Mo", "Se", "Se", "Mo", "Se", "Se", "Mo", "Se", "Se", "Mo", "Se", "Se", "Mo", "Se", "Se", "Mo", "Se", "Se", "Mo", "Se", "Se", "Mo", "Se", "Se", "Mo", "Se", "Se", "Mo", "Se", "Se", "Mo", "Se", "I", "Pb", "I", "I", "Pb", "I", "I", "Pb", "I", "I", "Pb", "I", "I", "Pb", "I", "I", "Pb", "I", "I", "Pb", "I"], "cell": [[12.002004, 0.0, 0.0], [6.001002, 10.39404, 0.0], [0.0, 0.0, 24.779075]], "positions": [[10.608039, 8.269994, 7.044804], [9.222132, 9.608207, 8.683835], [10.607518, 8.285059, 10.345092], [13.837157, 7.474878, 7.044733], [12.453735, 8.809721, 8.689754], [13.837867, 7.476032, 10.345571], [5.066493, 6.68946, 7.030174], [15.682966, 8.009709, 8.692108], [5.062739, 6.660754, 10.327412], [8.304274, 5.88792, 7.037704], [6.91149, 7.210875, 8.6876], [8.286377, 5.869061, 10.336044], [11.525721, 5.079722, 7.050077], [10.143965, 6.411043, 8.700789], [11.531118, 5.075175, 10.351868], [2.745996, 4.282016, 7.022753], [13.375092, 5.609962, 8.69226], [2.771437, 4.268034, 10.316447], [5.993907, 3.483944, 7.005311], [4.603238, 4.811171, 8.657473], [5.982202, 3.474784, 10.293758], [9.229457, 2.679335, 7.032917], [7.835194, 4.013696, 8.668051], [9.208007, 2.684123, 10.33054], [12.442483, 1.876648, 7.038779], [11.067235, 3.212394, 8.694619], [12.463794, 1.881444, 10.33845], [3.674402, 1.071452, 7.016288], [2.296872, 2.410694, 8.669052], [3.695259, 1.089461, 10.308533], [6.922496, 0.269483, 7.023673], [5.529342, 1.613691, 8.649596], [6.905368, 0.297615, 10.31815], [16.149159, 9.873028, 7.042858], [8.760453, 0.815221, 8.681615], [16.140625, 9.878591, 10.34423], [7.371833, 9.077099, 7.04183], [-0.011167, 0.013813, 8.695057], [7.379106, 9.074882, 10.342688], [12.327884, 7.070506, 17.733279], [14.906822, 7.571304, 15.849663], [13.197203, 9.525861, 13.944902], [8.903166, 4.098629, 17.734249], [11.472862, 4.599722, 15.831073], [9.766133, 6.575846, 13.926671], [5.466577, 1.135344, 17.722919], [8.057452, 1.618026, 15.848687], [6.35301, 3.613105, 13.975576], [8.058379, 8.559834, 17.751282], [10.614823, 9.043765, 15.833374], [2.868753, 0.626102, 13.956307], [4.626957, 5.577887, 17.736035], [7.198244, 6.093576, 15.846268], [5.479616, 8.080962, 13.944773], [13.193587, 2.635298, 17.741138], [3.751579, 3.117542, 15.839117], [14.034065, 5.119142, 13.943716], [15.752203, 10.038011, 17.764021], [0.324246, 0.142463, 15.863756], [10.629219, 2.10938, 13.940077]]}}, "notes_on_the_results": {"warnings": ["One barrier is too near zero for this method to settle the type of alignment."]}, "run_times": ["HSE06 bands of a free sheet in our DFT code, on 12×12 k-points (3 atoms): 80 s on 16 vCPUs (Intel Xeon).", "HSE06 bands of a free sheet with spin–orbit coupling in our DFT code, on 12×12 k-points (3 atoms): 552 s on 16 vCPUs (Intel Xeon).", "r²SCAN bands of a free sheet with spin–orbit coupling in our DFT code, on 24×24 k-points (3 atoms): 36 s on 16 vCPUs (Intel Xeon).", "relaxation in r²SCAN+rVV10, in our DFT code (60 atoms): 138 s on 8 vCPUs (Intel Xeon).", "single point in r²SCAN+rVV10, in our DFT code, 3 runs (21 to 60 atoms): 16 to 28 s each on 8 vCPUs (AMD EPYC)."]}